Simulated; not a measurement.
{"formula": "Y3Ag5Zn6", "space_group": "Immm", "property": "Bader charges", "method": {"name": "r²SCAN, with Bader's analysis of the density", "program": "our DFT code", "known_error": "In our tests on over 100 crystals, our DFT code's and VASP's mean charges of an element differed by 0.01 e in the median, and by about 0.3 e at most, in perchlorates, where our DFT code's match a calculation with all the electrons."}, "notes": ["Sites are numbered by element in the order of the structure's list, and are given only where an element's atoms differ by 0.05 e or more.", "A Bader charge is not an oxidation state: in a salt it's usually smaller, and in an alloy it also counts how the atoms share the space.", "Our own script averages the atoms' charges, and gives any maximum of the density on a bond between two like atoms of a non-metal or metalloid to those atoms.", "Electrons between the atoms, as in an electride, count as an atom's unless the density has a maximum there."], "values": {"mean_charges_e": {"Y": 1.71, "Ag": -0.83, "Zn": -0.16}, "charges_of_unlike_sites_e": {"Ag1": -0.74, "Ag2": -0.85, "Zn1": -0.1, "Zn2": -0.2}, "mean_basin_volumes_Å3": {"Y": 16.7, "Ag": 23.0, "Zn": 16.6}}, "structure": {"cell": {"a": 4.347, "b": 9.379, "c": 12.972}, "sites": [["Y", "2a", 0, 0, 0], ["Y", "4i", 0, 0, 0.3026], ["Ag", "2d", 0.5, 0, 0.5], ["Ag", "8l", 0, 0.3529, 0.3313], ["Zn", "4h", 0, 0.195, 0.5], ["Zn", "8l", 0, 0.2854, 0.1263]], "relaxed_in": "r²SCAN", "starting_structure": "a calculated one from the Alexandria database"}, "ground_state": {"method": "r²SCAN", "program": "our DFT code", "energy_above_hull_meV_per_atom": 60, "magnetic_order": "none"}, "run_times": {"this_property": ["Our DFT code, r²SCAN single point with Bader charges (14 atoms, 324 k-points): 24 s on 16 vCPUs (Intel Xeon)."]}}